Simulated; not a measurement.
{"formula": "BaNb2V2O11", "space_group": "R-3m", "property": "point defect", "of": {"defect": "O vacancy", "site": ["O", "9d", 0.5, 0, 0.5]}, "method": {"name": "HSE06 supercell at one k-point, with the atoms held where r²SCAN left them after a search in PBEsol, and corrected for its size", "program": "VASP 6.6.1, with our DFT code for the band gap and the permittivities, and pydefect 0.10.1 for the correction", "known_error": "Seven anion vacancies' levels were 0.5 eV from measured ones on average."}, "notes": ["The remaining notes are on the crystal's structure and ground state.", "In our tests on thirteen oxides of pentavalent V, the gap in r²SCAN was from 13% narrower than the measured one to 30% wider, and more often wider."], "caution": "Some of these results are doubtful; see the notes after them.", "structure": {"cell": {"a": 5.556, "c": 28.258}, "sites": [["Ba", "3a", 0, 0, 0], ["Nb", "6c", 0, 0, 0.1306], ["V", "6c", 0, 0, 0.3982], ["O", "6c", 0, 0, 0.3402], ["O", "9d", 0.5, 0, 0.5], ["O", "18h", 0.1616, 0.8384, 0.0831]], "relaxed_in": "r²SCAN", "starting_structure": "a calculated one from the Materials Project"}, "values": {"host_band_gap_eV": 3.58, "stable_charges": [2, 1, 0], "further_charges_may_be_stable": true, "transition_levels": [{"charges": "+2/+1", "above_valence_band_eV": 3.58, "below_conduction_band_eV": 0.0, "kind": "shallow donor"}, {"charges": "+1/0", "above_valence_band_eV": 3.58, "below_conduction_band_eV": 0.0, "kind": "shallow donor"}]}, "ground_state": {"method": "r²SCAN", "program": "our DFT code", "energy_above_hull_meV_per_atom": 0, "magnetic_order": "none"}, "notes_on_the_results": {"notes": ["By its imaginary polar vibration the perfect crystal would distort at 0 K, and these numbers are for the undistorted form.", "Charges from +2 to 0 were calculated, in a supercell of 48 atoms whose images lie 9.6 Å apart. There, at one mean-value k-point, away from Γ, VASP relaxed eight defect structures with PBEsol, and then, with r²SCAN, the best at each charge that the defect held. A relaxation stops, often at its first step in the second functional, once it is predicted to gain under 4 meV more in the first or 8 meV in the second, and that gain is counted. One that runs out of steps may have up to 50 meV left. The size correction (after Kumagai and Oba) uses a static permittivity taken as 14 to over 200 by axis. In our DFT code's perturbation theory with r²SCAN a polar vibration is imaginary, at 40i cm⁻¹, so the crystal has no static permittivity of its own, and that vibration is taken as real and very soft. Of two sites it is on the one that is lowest at a charge of +2, by 1.66 eV in PBEsol. Its other charges were started only there, and on another site its levels may differ.", "VASP then ran HSE06 on two of the defect's structures and on the perfect cell, with the atoms held. Those are the states that were stable in r²SCAN or might become so, and the hybrid hasn't tested any other charge. The valence-band top is the perfect cell's highest level, moved by r²SCAN's step from its k-point to the true top, and the gap of 3.6 eV is HSE06's by our DFT code.", "As the Fermi level rises through the gap, the defect's charge goes from +2 to +1, then 0. (+2/+1) is shallow: no deeper state of its electron was found, and a hydrogen-like model with a calculated band mass of 1 free-electron masses binds it by under 0.01 eV. (+1/0) is shallow: no deeper state of its electron was found, and a hydrogen-like model with a calculated band mass of 1 free-electron masses binds it by under 0.01 eV. No negative state was found to be stable in the gap.", "Counting from the valence-band top, the study from r²SCAN's energies, in the same gap, has (+2/+1) shallow, under 0.01 eV from the conduction-band bottom by a hydrogen-like model; (+1/0) shallow, under 0.01 eV from the conduction-band bottom by a hydrogen-like model.", "At a charge of +2, its 2 nearest Nb (at first 1.90 Å away) move about 0.35 Å outwards.", "In HSE06 some of the charge is in a band at a charge of +1, so that state is left out.", "It didn't settle on every site, so a lower one may have been missed. No run was made at a negative charge, since the search stops where PBEsol shows no level of the defect's own for more electrons, so such a state isn't ruled out.", "These further numbers aren't settled. A state at a charge of +1 isn't counted, since some of the charge is in a band. If it is counted, then by HSE06's own states, at +2 and +1, (+2/+1) lies 0.10 eV inside the conduction band. The energy of so spread an electron depends on the cell. At its one k-point, the perfect crystal's lowest empty level lies 0.02 eV above the conduction-band bottom, and the electron gains up to 0.17 eV by exchange with itself.", "A shallow level's depth isn't the hybrid's own, since the model takes its mass and permittivity from the study in r²SCAN. In such a compound of Nb and V, HSE06's gap may be too wide as well as too narrow, and the levels' depths err with it."]}, "run_times": {"this_property": ["Our DFT code, r²SCAN single point (16 atoms, 32 k-points): 9 s on 4 vCPUs (AMD EPYC).", "Our DFT code, HSE06 single point (16 atoms, 32 k-points): 33 s on 16 vCPUs (AMD EPYC).", "Our DFT code, r²SCAN single point with band energies (16 atoms, 81 k-points, bands at 4 k-points): 10 s on 4 vCPUs (AMD EPYC).", "Our DFT code, r²SCAN DFPT Γ-point phonons, permittivity and Born charges with their ground state (16 atoms, 64 k-points, further k-points of its own for the field's response): 32 s on 16 vCPUs (AMD EPYC).", "pydefect, finite-size charge corrections, 9 runs: 2 to 4 s each on 4 vCPUs (AMD EPYC), summing to 25 s.", "Its runs, timed or not, include those on the perfect crystal, and the semilocal search for the defect's structures."]}}